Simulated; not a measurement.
{"formula": "Tl5USe4", "space_group": "C2/m", "property": "band gap", "method": {"name": "HSE06, without phonons or spin–orbit coupling", "program": "dft", "known_error": "In our tests HSE06 left no gap in two magnets that are measured to have one of about 1 eV or more."}, "notes": ["The calculation keeps the crystal's symmetry, so it could miss a gap that needs orbitals or charges to order, or atoms to pair.", "The remaining notes are on the crystal's structure and ground state.", "A partly filled 5f shell has several states in r²SCAN, and a calculation can end in one that is up to 0.1 eV per atom above the lowest, with another gap and another ranking of the magnetic orders.", "The ground state's moments on uranium are the spins alone, without the orbital moments that spin–orbit coupling brings. The real moments on uranium, and their order, may be quite different, or they may vanish.", "r²SCAN puts the filled 5f levels of uranium too high and the empty ones too low, which can close a gap.", "r²SCAN+rVV10 can give a metal moments that are too large, or that the real one lacks, and can choose the wrong order."], "structure": {"cell": {"a": 18.626, "b": 4.271, "c": 8.607, "beta": 117.48}, "sites": [["Tl", "2a", 0, 0, 0], ["Tl", "4i", 0.2826, 0, 0.1791], ["Tl", "4i", 0.355, 0, 0.7248], ["U", "2c", 0, 0, 0.5], ["Se", "4i", 0.164, 0, 0.5417], ["Se", "4i", 0.4546, 0, 0.2404]], "relaxed_in": "r²SCAN+rVV10", "starting_structure": "a calculated one from the Alexandria database"}, "values": {"band_gap_eV": 0.0}, "ground_state": {"method": "r²SCAN+rVV10", "program": "dft", "energy_above_hull_meV_per_atom": 41, "band_gap_eV": 0.0, "band_gap_with_spin_orbit_eV": 0.0, "magnetic_order": "antiferromagnetic"}, "notes_on_the_results": {"notes": ["The remaining notes are on the crystal's structure and ground state.", "Spin–orbit coupling takes the ground state's density of states at the Fermi level from 0.23 to 0.37 per eV per atom."]}, "run_times": {"this_property": ["HSE06 single point with band energies, with its SCF unconverged, 2 runs (20 atoms, 36 k-points, bands at 6 k-points, spin-polarised): 3.4 to 5.8 min each on 32 vCPUs (Intel Xeon).", "PBEsol+U single point, 3 runs (20 atoms, 5 k-points, spin-polarised): 25 s to 8.1 min each on 4 vCPUs (Intel Xeon), summing to 9.0 min.", "PBEsol+U search for the lowest filling of the orbitals (20 atoms, 5 k-points, spin-polarised, light settings): 4.0 min on 4 vCPUs (Intel Xeon).", "HSE06 single point with band energies (20 atoms, 36 k-points, bands at 6 k-points, spin-polarised): 87 min on 32 vCPUs (Intel Xeon).", "Together these used 52 vCPU-hours."]}}